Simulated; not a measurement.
{"film": "amorphous In–Ga–Zn oxide (In:Ga:Zn = 1:1:2)", "defect": "one added H", "method": "Plane-wave PAW DFT in VASP 6.6.1, with the potentials In_d, Ga_d_GW, Zn, O and H, at 450 eV, in a periodic amorphous cell of about 72 metal atoms, made self-consistent at the one k-point (¼, ¼, ¼). Each run begins with a rough one in PBEsol, which in a charged cell gives a BRMIX warning, as it starts from neutral atoms. Every run is a single point at a structure that r²SCAN relaxed in our DFT code, in a cell that a learned potential had quenched. A defect's structure is a minimum from a search about one site. It needn't be the lowest there, nor its charge the stable one. The cell has one defect for about 100 O, and a uniform background cancels any charge. Its O are matched to the perfect film's by the least movement, which also names any vacant site, and a distance from the defect is from the nearest of that site and its H. The O K edge is the absorption of X-rays by one O's 1s electron, in the dipole approximation, as the mean of three polarisations. The cell is made self-consistent, without spin, with a whole 1s electron or half of one taken from that O and from the cell, in the meta-GGA r²SCAN or LAK. With that density held, the empty levels are found at four special k-points. A line's energy is its level, plus the cost in total energy of the whole hole in the same functional, plus one constant for each method, which puts crystalline ZnO's highest peak at 537.6 eV, the median of seven published spectra, which span 1.1 eV. Lines are Gaussians, 1 eV wide at half height, and there are no vibrations or excitations of a second electron. Everything is for 528 to 548 eV. The edge is where the cross-section first reaches 0.25 Mb, the mean energy is weighted by it, and a peak is a maximum that stands out by 3% of the highest. An initial-state shift is the depth of r²SCAN's 1s level with no hole, less the mean in the perfect cell. For that, the levels of the half of the atoms that lie furthest from the defect are aligned with the perfect cell's. The O is the hydroxyl's, or at a vacancy the one within 4 Å whose level the vacancy changes most, up or down. It's compared with the O at the same site of the perfect film. A film's spectrum would be the mean over all its O. The initial-state shifts aren't corrected for the charged defect's periodic images or background. In, Ga and Zn count as bonded to O within 2.65, 2.35 and 2.5 Å, and to H within 2.45, 2.2 and 2.25, and H to O within 1.3.", "film's_making": "The film is modelled by 8 cubic, periodic and stoichiometric cells of 162 atoms, with no surface and no hydrogen of their own. A learned potential cooled each from a melt, at 30 K/ps from 1,900 to 700 K, at no pressure. Most compositions were cooled more slowly, but those like this one then tend to crystallise. r²SCAN relaxed the cells to zero pressure, though a cube keeps a shear stress of about 1 GPa, and aged them: it put a vacancy (neutral, and +2) or a proton at each O, or a hydride beside each metal atom, relaxed, undid that and relaxed again, and kept any form that was over 0.04 eV lower with no O–O or metal–metal bond. A wider search can still find lower ones. A sputtered or ALD film isn't made so, and its structure may differ.", "known_errors": "At three sites in r²SCAN with a whole hole, a 3×3×3 mesh in place of the four k-points changed the cross-section by 1% on average, and moved the edge and peaks by at most 0.1 eV, though a faint peak can come or go. No larger cell was tried, and no second code has repeated a spectrum.", "lab_check": "Six measured peaks of crystalline β-Ga₂O₃, In₂O₃ and Mg(OH)₂ were compared with our nearest ones. On the scale that we had fixed beforehand, from the highest peaks of ZnO and MgO, r²SCAN's with a whole hole were 1.0 eV off on average, or 30% of the peaks' spacing, which misses our bar of 15%. That matched different peaks of MgO, so after seeing the spectra we set the scale here on ZnO alone. On it the miss is 0.5 eV (15%) with a whole hole in either functional, which is no fresh test. Half a hole does as well on the oxides, but gives no separate first peak in the hydroxide. The heights weren't checked, and we found no measured spectrum of a film like these or of a defect.", "series": "O K edges: added H atoms in amorphous In–Ga–Zn oxide (In:Ga:Zn = 1:1:2)", "cell": {"name": "cell 1, site 112", "atoms_with_no_defect": "In18 Ga18 Zn36 O90", "side_Å": 12.81, "film's_density_g/cm³": 5.67}, "charge": "+1", "hydrogen_is": "a hydroxyl", "atoms_within_4_Å_of_the_defect_or_described_below,_by_their_numbers_in_this_cell,_xyz_in_Å": "H 162: 0.00 0.00 0.00; O 120: 0.26 -0.82 -0.46; O 85: -1.14 1.03 0.90; Zn 70: 1.78 -1.29 0.68; In 13: -1.78 1.45 -1.04; Zn 44: -2.20 -0.70 1.17; In 5: 0.22 -0.79 -2.59; O 155: 1.82 0.01 2.08; O 112: -0.28 1.34 -2.44; O 110: -3.04 -0.31 -0.60; Zn 46: 0.35 -0.14 3.14; O 122: -1.52 -2.41 1.67; O 78: 3.41 -0.84 -0.29; In 17: -1.08 2.58 2.20; Zn 48: 3.49 1.10 0.01; O 88: -0.47 3.57 -0.94; O 86: 1.60 -3.26 0.88; O 154: -1.70 -1.21 -3.20; Ga 26: -0.25 -3.62 1.19; O 150: 0.55 -2.90 -2.50; Zn 38: -2.89 -1.90 -1.85", "O": "atom 120", "is": "a hydroxyl's O", "neighbours_(and_how_many_O_each_metal_has)": "Zn at 1.96 Å (4 O), In at 2.13 Å (5 O); H at 0.979 Å", "from_the_defect_Å": 0.98, "in_the_perfect_film": "Zn at 1.91 Å (4 O), In at 2.05 Å (5 O), In at 2.26 Å (6 O)", "moved_from_there_Å": 0.43, "initial-state_shift_in_r²SCAN_eV": 0.19, "of_which_the_change_from_the_perfect_film_eV": 1.03, "absorption_in_the_perfect_film": {"cross-section_in_Mb_at_every_0.5_eV_from_528_eV": {"r²SCAN, whole hole": "0.00 0.00 0.00 0.01 0.04 0.11 0.23 0.40 0.56 0.69 0.77 0.77 0.70 0.69 0.72 0.74 0.78 0.78 0.71 0.64 0.59 0.61 0.60 0.56 0.54 0.55 0.52 0.42 0.32 0.28 0.28 0.28 0.27 0.28 0.31 0.35 0.39 0.42 0.43 0.41 0.39", "r²SCAN, half a hole": "0.00 0.00 0.01 0.03 0.09 0.18 0.30 0.43 0.54 0.66 0.75 0.79 0.79 0.77 0.76 0.80 0.92 0.96 0.90 0.78 0.76 0.78 0.74 0.71 0.72 0.73 0.64 0.50 0.40 0.36 0.35 0.33 0.32 0.33 0.36 0.40 0.44 0.46 0.46 0.44 0.41", "LAK, whole hole": "0.00 0.00 0.00 0.01 0.04 0.12 0.26 0.42 0.57 0.67 0.74 0.76 0.72 0.71 0.71 0.72 0.75 0.75 0.68 0.61 0.56 0.59 0.58 0.55 0.52 0.53 0.51 0.40 0.31 0.27 0.27 0.27 0.26 0.28 0.32 0.35 0.39 0.42 0.42 0.40 0.37"}, "peaks_in_eV_(and_Mb)": {"r²SCAN, whole hole": "533.2 (0.78), 536.2 (0.80), 538.7 (0.61), 546.8 (0.43)", "r²SCAN, half a hole": "533.8 (0.79), 536.4 (0.96), 538.4 (0.79), 540.3 (0.74), 546.7 (0.46)", "LAK, whole hole": "533.3 (0.76), 536.2 (0.76), 538.7 (0.59), 546.7 (0.42)"}, "edge_eV": {"r²SCAN, whole hole": 531.05, "r²SCAN, half a hole": 530.8, "LAK, whole hole": 530.97}, "mean_energy_eV": {"r²SCAN, whole hole": 538.26, "r²SCAN, half a hole": 538.35, "LAK, whole hole": 538.21}}, "absorption_with_the_defect": {"cross-section_in_Mb_at_every_0.5_eV_from_528_eV": {"r²SCAN, whole hole": "0.00 0.00 0.00 0.00 0.00 0.00 0.00 0.02 0.05 0.11 0.23 0.36 0.44 0.51 0.56 0.65 0.84 1.00 1.07 1.25 1.42 1.31 1.19 1.03 0.81 0.65 0.55 0.46 0.43 0.43 0.41 0.38 0.35 0.35 0.35 0.34 0.32 0.34 0.34 0.37 0.39", "r²SCAN, half a hole": "0.00 0.00 0.00 0.00 0.00 0.00 0.01 0.03 0.07 0.15 0.25 0.32 0.37 0.40 0.42 0.48 0.60 0.66 0.69 0.92 1.22 1.30 1.34 1.38 1.27 1.11 0.94 0.78 0.71 0.67 0.58 0.50 0.48 0.48 0.46 0.42 0.42 0.41 0.42 0.44 0.45", "LAK, whole hole": "0.00 0.00 0.00 0.00 0.00 0.00 0.00 0.02 0.05 0.10 0.21 0.34 0.43 0.52 0.58 0.67 0.87 1.03 1.06 1.16 1.31 1.26 1.17 1.04 0.84 0.68 0.57 0.47 0.42 0.41 0.39 0.37 0.35 0.34 0.34 0.33 0.33 0.34 0.35 0.36 0.38"}, "peaks_in_eV_(and_Mb)": {"r²SCAN, whole hole": "538.0 (1.42)", "r²SCAN, half a hole": "539.4 (1.38)", "LAK, whole hole": "538.1 (1.31)"}, "edge_eV": {"r²SCAN, whole hole": 533.08, "r²SCAN, half a hole": 533.02, "LAK, whole hole": 533.15}, "mean_energy_eV": {"r²SCAN, whole hole": 539.35, "r²SCAN, half a hole": 540.06, "LAK, whole hole": 539.35}}, "change_from_the_perfect_film_eV": {"edge": {"r²SCAN, whole hole": 2.03, "r²SCAN, half a hole": 2.22, "LAK, whole hole": 2.17}, "mean energy": {"r²SCAN, whole hole": 1.08, "r²SCAN, half a hole": 1.71, "LAK, whole hole": 1.14}}, "run_times": ["r²SCAN ground state, with core levels and field gradients, in VASP, 2 runs (162 to 163 atoms): 581 to 826 s each on 16 vCPUs (AMD EPYC).", "r²SCAN single point with a core hole, and its absorption at that density, in VASP, 2 runs (162 to 163 atoms): 2,323 to 2,384 s each on 16 vCPUs (Intel Xeon).", "r²SCAN single point with half a core hole, and its absorption at that density, in VASP, 2 runs (162 to 163 atoms): 2,239 to 2,386 s each on 16 vCPUs (AMD EPYC).", "LAK single point with a core hole, and its absorption at that density, in VASP, 2 runs (162 to 163 atoms): 1,478 to 2,756 s each on 16 vCPUs (AMD EPYC).", "LAK ground state, with core levels and field gradients, in VASP, 2 runs (162 to 163 atoms): 660 to 840 s each on 16 vCPUs (AMD EPYC, Intel Xeon)."]}